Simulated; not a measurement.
{"formula": "Sn2OF2", "space_group": "C2/m", "property": "effective masses", "method": {"name": "r²SCAN+rVV10 without spin–orbit coupling or phonons, as the bare bands' conductivity masses, averaged over each edge's carriers at 300 K", "program": "The DFT code and BoltzTraP2 26.3.1", "known_error": "In our tests against HSE06 with spin–orbit coupling, r²SCAN's mean masses were 8% off for the electrons of 12 semiconductors and 13% off for the holes of nine, which were mostly too light."}, "notes": ["A carrier's mass is the harmonic mean over directions.", "The distance to the next band is the least at one k-point, among the states within 0.1 eV of the edge.", "Coordinates of k are in the reciprocal axes of the conventional cell.", "The remaining notes are on the crystal's structure and ground state.", "The gap in r²SCAN+rVV10 is typically 20 to 30% too narrow, by our tests."], "caution": "The crystal's structure or ground state is in some doubt; see the notes after the results.", "values": {"electron_mass_mₑ": 0.73, "electron_masses_by_direction_mₑ": {"at 11° from the normal to the ab plane": 0.41, "along b": 1.0, "at 11° from a": 1.4}, "electron_density_of_states_mass_mₑ": 0.9, "effective_density_of_conduction_states_at_300_K_per_cm3": 2.1e+19, "conduction_bottom_at": "Γ", "distance_to_the_next_conduction_band_eV": 0.88, "hole_mass_mₑ": 1.1, "hole_masses_by_direction_mₑ": {"along c": 0.68, "along b": 1.2, "normal to the bc plane": 3.4}, "hole_density_of_states_mass_mₑ": 3.6, "effective_density_of_valence_states_at_300_K_per_cm3": 1.7e+20, "valence_top_at": "near k = (0, 0.36, 0)", "distance_to_the_next_valence_band_eV": 0.21}, "structure": {"cell": {"a": 9.216, "b": 7.872, "c": 5.013, "beta": 97.35}, "sites": [["Sn", "4g", 0, 0.2083, 0], ["Sn", "4i", 0.2881, 0, 0.486], ["O", "4i", 0.1071, 0, 0.1987], ["F", "8j", 0.1768, 0.1816, 0.7046]], "relaxed_in": "r²SCAN+rVV10", "starting_structure": "a measured one from the Crystallography Open Database"}, "ground_state": {"method": "r²SCAN+rVV10", "program": "dft", "energy_above_hull_meV_per_atom": 12, "magnetic_order": "none"}, "notes_on_the_results": {"notes": ["The remaining notes are on the crystal's structure and ground state.", "Learned potentials relaxed some other structures of this formula and put them higher, and DFT didn't calculate them, so one may still be lower."]}, "run_times": {"this_property": ["r²SCAN+rVV10 single point with band energies, 5 runs (10 atoms, 54 k-points): from 5 s (bands at 93 k-points) to 28 s (bands at 320 k-points) on 16 vCPUs, summing to 60 s.", "r²SCAN+rVV10 single point with band energies (10 atoms, 54 k-points, bands at 1 k-point): 10 s on 4 vCPUs (AMD EPYC).", "BoltzTraP2, band interpolation and Boltzmann transport (10 atoms, 5 bands, 608 irreducible k-points): 8 s on 4 vCPUs (AMD EPYC).", "Together these used 17 vCPU-minutes."]}}